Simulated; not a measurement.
{"property": "how strain changes a hop's barrier", "host": "rock-salt TaC", "formula": "TaC", "defect": "Cu on a site of Ta paired with a vacancy of Ta", "symbol": "Cu_Ta–v_Ta", "method": "Plane-wave PAW DFT, in a supercell of 128 sites with 4×4×4 k-points, Methfessel–Paxton smearing of 0.2 eV and the defect's own symmetry, at 0 K and without vibrations, dispersion or spin–orbit coupling. The starts are the lowest form and the highest saddle of the lowest path for long-range travel that a search with elastic bands had found in r²SCAN, without strain and with an older build. That path keeps the vacancy within 4.5 Å of the guest. PBEsol relaxed the atoms to 0.005 eV/Å without strain, and to 0.01 at each strain of the series. The saddle, to twice those forces, came from a minimum-mode search on 2×2×2 k-points that tested its curvature and order once but not its ends, and was mostly followed by relaxations across that mode and our own Newton steps along it. r²SCAN and RPBE each moved the atoms again, without strain. Each method has its own lattice and elastic constants, and its cutoff's middle is 390 eV in PBEsol, 450 eV in r²SCAN and 390 eV in RPBE. Each relaxed cell was searched for lower electronic states of that symmetry. A strained one starts from the unstrained structure and magnetic order, so another form may come lower under strain. Dipoles come from the stress less the perfect supercell's, averaged over the defect's own symmetry.", "known_error": "This kind missed its check against measurements. The main methods missed five measured migration volumes, all small and four of them in metals, by 93% of their mean size on average, and one in its sign. PBEsol came within 15% on average of ten activation volumes of diffusion in Cu, Ag, Au and Al, but those are mostly the vacancy's formation. Five interstitials' anisotropies at rest in bcc metals came within 4% on average, though four were measured only as one range. No compound or saddle's anisotropy was checked. The k-mesh suits the barrier and the migration volume, in which its error mostly cancels, but is coarse for each state's own relaxation volume and dipole. ", "definitions": "Strain and stress are positive in tension. The conventional cell's a lies along x and its b in the plane of x and y, and tensors are listed as xx, yy, zz, yz, xz and xy. The elastic dipole is minus the formation energy's slope in the strain, with the atoms' chemical potentials fixed. The relaxation volume is that energy's slope in the pressure, where 1 Å³ is 6.24 meV/GPa. It's the crystal's change of volume at a fixed number of sites. An atom's listed neighbours are only its nearest, and may leave out bonds that are over about a tenth longer. So these volumes and the series leave out the new site that a vacancy's atom may take elsewhere, which its formation volume and enthalpy would include. The barrier is the saddle's energy over the lowest form's, which needn't lie beside it, and leaves out the defect's formation. The migration dipole is the saddle's less the mean over the lowest form's orientations, and a positive migration volume means that pressure raises the barrier. Under biaxial strain the crystal is a film on the named plane with a free face, and under uniaxial stress a bar along the named direction with free sides, both by linear elasticity. Slopes are for the printed orientation under each equivalent plane or direction. The series takes at each sign the one that lowers the energy most, as if the defect could turn, and does so for the form and the saddle separately, so it gives the easiest copy of this hop, which needn't be enough for long-range travel. The barrier's slopes hold only while a strain splits the lowest form's orientations by less than kT.", "notes": ["Another form lay within 0.15 eV of the lowest, and could fall below it under strain.", "At a biaxial strain of +2% in PBEsol, the lowest form may have changed its form, as an atom moved 0.34 Å."], "host_crystal": {"space_group": "Fm-3m", "a_b_c_Å": {"PBEsol": [4.439, 4.439, 4.439], "r²SCAN": [4.462, 4.462, 4.462], "RPBE": [4.495, 4.495, 4.495]}, "volume_per_atom_Å3": {"PBEsol": 10.93, "r²SCAN": 11.1, "RPBE": 11.36}, "bulk_modulus_GPa": {"PBEsol": 341, "r²SCAN": 336, "RPBE": 310}, "elastic_constants_in_PBEsol_GPa": {"C11": 774, "C12": 125, "C44": 185}}, "lowest_form": {"structure_in_PBEsol": {"point_group_within_0.04_Å": "m", "in_words": "One Cu has 3 C at 2.05 to 2.18 Å, and lies 0.28 Å from a site of Ta, which in the perfect crystal has 6 neighbours at a mean 2.22 Å. A site of Ta, which in the perfect crystal has 6 neighbours at a mean 2.22 Å, is empty, with 6 C at 2.15 to 2.26 Å from its middle.", "nearest_atoms_Å": ["Cu -0.04 0.04 -2.10", "C 0.05 -0.05 -0.05", "C 0.05 2.21 -2.35", "C -2.21 -0.05 -2.35", "C 0.05 -0.05 4.34", "C -2.21 -0.05 2.10", "C 0.05 2.21 2.10", "C 0.05 -2.30 2.09", "C 2.30 -0.05 2.09"]}, "Bader_charges_and_volumes_in_PBEsol": "Cu +0.60 e and 9.6 Å³; the perfect host's C -1.86 e and 10.9 Å³; the perfect host's Ta +1.86 e and 10.9 Å³", "elastic_dipole_eV": {"PBEsol": [-6.5, -6.5, -9.1, 0.3, -0.3, -0.1], "r²SCAN": [-4.0, -4.0, -8.9, 0.4, -0.4, -0.2], "RPBE": [-4.5, -4.5, -7.8, 0.3, -0.3, -0.1]}, "relaxation_volume_Å3": {"PBEsol": -3.5, "r²SCAN": -2.7, "RPBE": -2.9}}, "saddle": {"structure_in_PBEsol": {"point_group_within_0.04_Å": "m", "in_words": "One Cu has 3 C at 1.95 to 2.06 Å, and lies 0.57 Å from a site of Ta, which in the perfect crystal has 6 neighbours at a mean 2.22 Å. One Ta lies between the sites, with 4 C at 1.94 to 2.13 Å. A site of Ta, which in the perfect crystal has 6 neighbours at a mean 2.22 Å, is empty, with 5 C at 2.18 to 2.33 Å and 1 C at 2.50 Å from its middle. A second has the same distances. The host's other largest moves are C by 0.44 Å.", "nearest_atoms_Å": ["Cu 1.81 1.00 -1.00", "Ta -0.16 -0.23 0.23", "C -1.07 0.98 -0.98", "C 3.72 0.72 -0.72", "C -0.80 -1.60 1.60", "C 1.38 0.73 -3.00", "C 1.38 3.00 -0.73", "C 1.36 0.62 1.46", "C 1.36 -1.46 -0.62", "C -3.04 0.73 1.48", "C -3.04 -1.48 -0.73", "C -0.83 2.97 1.48", "C -0.82 -3.73 -0.72", "C -0.82 0.72 3.73", "C -0.83 -1.48 -2.97"]}, "Bader_charges_and_volumes_in_PBEsol": "Cu +0.45 e and 9.6 Å³; Ta +1.89 e and 12.6 Å³", "elastic_dipole_eV": {"PBEsol": [6.8, 8.0, 8.0, -9.9, 4.0, -4.0], "r²SCAN": [9.7, 9.3, 9.3, -9.9, 4.0, -4.0], "RPBE": [9.0, 9.4, 9.4, -9.5, 3.8, -3.8]}, "relaxation_volume_Å3": {"PBEsol": 3.6, "r²SCAN": 4.5, "RPBE": 4.8}}, "hop": {"largest_moves_between_its_ends": "Ta by (0.0, -2.1, -2.1) Å and Cu by (0.0, 0.6, 0.6) Å", "barrier_eV": {"PBEsol": 4.22, "r²SCAN": 3.99, "RPBE": 3.89}, "migration_dipole_eV": {"PBEsol": [14.2, 15.4, 15.4, -9.9, 4.0, -4.0], "r²SCAN": [15.4, 15.0, 15.0, -9.9, 4.0, -4.0], "RPBE": [14.6, 15.0, 15.0, -9.5, 3.8, -3.8]}, "migration_volume_Å3": {"PBEsol": 7.0, "r²SCAN": 7.2, "RPBE": 7.7}, "slopes_of_the_barrier": {"meV_per_%_of_biaxial_strain": {"(0 0 1), (0 1 0)": {"PBEsol": -246, "r²SCAN": -250, "RPBE": -242}, "(1 0 0)": {"PBEsol": -263, "r²SCAN": -244, "RPBE": -248}}, "meV_per_%_of_strain_under_uniaxial_stress": {"[1 0 0]": {"PBEsol": -99, "r²SCAN": -108, "RPBE": -101}, "[0 1 0], [0 0 1]": {"PBEsol": -113, "r²SCAN": -104, "RPBE": -105}}}, "classical_rates_with_an_assumed_prefactor_of_1e13_per_s": {"at_400_°C": {"log10_of_hops_per_s": {"PBEsol": -18.6, "r²SCAN": -16.9, "RPBE": -16.1}, "factor_at_1_GPa_of_pressure": {"PBEsol": 0.47, "r²SCAN": 0.46, "RPBE": 0.44}, "range_of_the_methods_in_decades": 2.5}}}, "agreement_of_the_methods": "Each of the defect's volumes and slopes has 3 methods. Of the 7 that aren't close to zero, they agree on every sign, and their range is a median 8% of the largest size.", "series_in_PBEsol": {"hydrostatic_pressure": {"volume_change_%": [-1.5, 0.0, 1.5], "pressure_GPa": [5.29, 0.0, -4.95], "lowest_form": {"mean_distance_from_Cu_to_its_3_nearest_C_Å": [2.18, 2.135, 2.105], "mean_distance_from_an_empty_site_of_Ta_to_its_neighbours_Å": [2.218, 2.237, 2.257]}, "saddle": {"mean_distance_from_Cu_to_its_3_nearest_C_Å": [2.019, 2.023, 2.028], "mean_distance_from_an_empty_site_of_Ta_to_its_neighbours_less_any_that_has_left_its_site_Å": [2.27, 2.285, 2.301]}, "barrier_eV": [4.449, 4.223, 4.0]}, "biaxial_strain_on_(0 0 1)_unless_another_is_named": {"strain_%": [-2.0, -1.0, 0.0, 1.0, 2.0], "stress_GPa": [-19.39, -9.12, 0.0, 8.07, 15.18], "volume_change_per_unit_strain": 1.68, "lowest_form": {"plane": ["(0 1 0)", "(0 1 0)", null, "(0 0 1)", "(0 0 1)"], "mean_distance_from_Cu_to_its_3_nearest_C_Å": [2.125, 2.139, 2.135, 2.095, 2.097], "mean_distance_from_an_empty_site_of_Ta_to_its_neighbours_Å": [2.204, 2.221, 2.237, 2.267, 2.294]}, "saddle": {"plane": ["(0 0 1)", "(0 0 1)", null, "(1 0 0)", "(1 0 0)"], "mean_distance_from_Cu_to_its_3_nearest_C_Å": [2.024, 2.024, 2.023, 2.029, 2.035], "mean_distance_from_an_empty_site_of_Ta_to_its_neighbours_less_any_that_has_left_its_site_Å": [2.249, 2.267, 2.285, 2.303, 2.32]}, "barrier_eV": [4.639, 4.467, 4.223, 3.995, 3.784]}, "uniaxial_stress_along_[1 0 0]_unless_another_is_named": {"strain_%": [-1.0, 0.0, 1.0], "stress_GPa": [-7.78, 0.0, 7.0], "volume_change_per_unit_strain": 0.72, "lowest_form": {"direction": ["[0 0 1]", null, "[1 0 0]"], "mean_distance_from_Cu_to_its_3_nearest_C_Å": [2.115, 2.135, 2.129], "mean_distance_from_an_empty_site_of_Ta_to_its_neighbours_Å": [2.235, 2.237, 2.25]}, "saddle": {"direction": ["[1 0 0]", null, "[0 1 0]"], "mean_distance_from_Cu_to_its_3_nearest_C_Å": [2.022, 2.023, 2.035], "mean_distance_from_an_empty_site_of_Ta_to_its_neighbours_less_any_that_has_left_its_site_Å": [2.278, 2.285, 2.292]}, "barrier_eV": [4.33, 4.223, 4.13]}}, "run_times": ["PBEsol relaxation and search for lower states of the perfect supercell, in the DFT code (128 atoms): 167 s on 32 vCPUs (AMD EPYC).", "PBEsol relaxation and search for lower states, in the DFT code (127 atoms): 1,307 s on 32 vCPUs (AMD EPYC).", "PBEsol relaxations and searches for lower states under strain of the perfect supercell, in the DFT code, 7 runs (128 atoms): 523 to 2,803 s each on 32 vCPUs (AMD EPYC, Intel Xeon).", "PBEsol relaxations and searches for lower states under strain, in the DFT code, 3 runs (127 atoms): 2,879 to 4,188 s each on 32 vCPUs (AMD EPYC, Intel Xeon).", "PBEsol saddle search, in the DFT code (127 atoms): 502 s on 32 vCPUs (AMD EPYC).", "PBEsol saddle search and search for lower states, in the DFT code (127 atoms): 1,240 s on 32 vCPUs (AMD EPYC).", "PBEsol saddle searches and searches for lower states under strain, in the DFT code, 3 runs (127 atoms): 4,162 to 18,734 s each on 32 vCPUs (AMD EPYC, Intel Xeon).", "PBEsol saddle searches and searches for lower states under strain, in the DFT code, in which at least one calculation stopped for want of memory (127 atoms): 7,731 s on 32 vCPUs (AMD EPYC).", "r²SCAN relaxation and search for lower states of the perfect supercell, in the DFT code (128 atoms): 275 s on 32 vCPUs (Intel Xeon).", "r²SCAN relaxation and search for lower states, in the DFT code (127 atoms): 2,022 s on 32 vCPUs (AMD EPYC 9755).", "r²SCAN saddle search and search for lower states, in the DFT code (127 atoms): 1,901 s on 32 vCPUs (AMD EPYC).", "RPBE relaxation and search for lower states of the perfect supercell, in the DFT code (128 atoms): 136 s on 32 vCPUs (AMD EPYC).", "RPBE relaxation and search for lower states, in the DFT code (127 atoms): 1,548 s on 32 vCPUs (AMD EPYC 9755).", "RPBE saddle search and search for lower states, in the DFT code (127 atoms): 2,812 s on 32 vCPUs (Intel Xeon)."]}